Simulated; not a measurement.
{"formula": "CoC4O4·6H2O", "space_group": "P2_1/c", "property": "band gap", "method": {"name": "HSE06, without phonons or spin–orbit coupling", "program": "dft", "known_error": "In our tests on 44 magnetic insulators of 3d metals, HSE06 missed the measured gap, mostly an edge of absorption, by 0.7 eV on average, and was usually too wide."}, "notes": ["The least direct gap is taken within one spin.", "HSE06's band edges were sought on its k-mesh, at points where the ground state's bands lie at or near their edges, and where its own levels pointed to a narrower gap. So a place that symmetry doesn't fix is usually taken from those bands, and is only rough.", "Excitations within a partly filled d shell can absorb light far below this gap.", "Coordinates of k are in the reciprocal axes of the conventional cell.", "The remaining notes are on the crystal's structure and ground state.", "r²SCAN+U+rVV10 can choose the wrong magnetic order, or give one to a crystal that really has none."], "caution": "The crystal's structure or ground state is in some doubt; see the notes after the results.", "values": {"band_gap_eV": 3.86, "gap_type": "indirect", "valence_top_at": "near k = (0.25, 0, 0.32)", "conduction_bottom_at": "Γ", "least_direct_gap_eV": 3.89, "least_direct_gap_at": "Γ", "sizes_of_the_largest_moments_within_atomic_spheres_μB": {"Co": 2.65}}, "structure": {"cell": {"a": 8.939, "b": 10.305, "c": 4.987, "beta": 95.78}, "sites": [["Co", "2a", 0, 0, 0], ["H", "4e", 0.0048, 0.2456, 0.8156], ["H", "4e", 0.1457, 0.5685, 0.0805], ["H", "4e", 0.1656, 0.1801, 0.8772], ["H", "4e", 0.2237, 0.6359, 0.343], ["H", "4e", 0.3765, 0.7254, 0.6752], ["H", "4e", 0.4865, 0.6655, 0.4808], ["C", "4e", 0.3137, 0.0562, 0.2507], ["C", "4e", 0.4436, 0.0166, 0.4317], ["O", "4e", 0.0619, 0.1656, 0.7979], ["O", "4e", 0.1243, 0.6117, 0.2491], ["O", "4e", 0.1879, 0.0066, 0.2895], ["O", "4e", 0.3351, 0.1354, 0.0677], ["O", "4e", 0.3813, 0.6936, 0.4913]], "relaxed_in": "r²SCAN+U+rVV10 (U = 2.3 eV on Co)", "starting_structure": "a calculated one from the Open Quantum Materials Database"}, "ground_state": {"method": "r²SCAN+U+rVV10", "program": "dft", "energy_above_hull_meV_per_atom": 121, "band_gap_eV": 2.97, "magnetic_order": "ferromagnetic", "kind_of_order_is_decided_in_this_method": false}, "notes_on_the_results": {"notes": ["Both edges belong to the minority spin.", "The remaining notes are on the crystal's structure and ground state.", "The magnetic order is undecided, since the lowest states are too close to rank with confidence."]}, "run_times": {"this_property": ["HSE06 single point with band energies (54 atoms, 20 k-points, bands at 7 k-points, spin-polarised): 1.9 min on 16 vCPUs (Intel Xeon)."]}}